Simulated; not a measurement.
{"formula": "Ba3MgSn", "space_group": "P2_1/c", "property": "Bader charges", "method": {"name": "r²SCAN, with Bader's analysis of the density", "program": "our DFT code", "known_error": "In our tests on over 100 crystals, our DFT code's and VASP's mean charges of an element differed by 0.01 e in the median, and by about 0.3 e at most, in perchlorates, where our DFT code's match a calculation with all the electrons."}, "notes": ["Sites are numbered by element in the order of the structure's list, and are given only where an element's atoms differ by 0.05 e or more.", "A Bader charge is not an oxidation state: in a salt it's usually smaller, and in an alloy it also counts how the atoms share the space.", "Our own script averages the atoms' charges, and gives any maximum of the density on a bond between two like atoms of a non-metal or metalloid to those atoms.", "Electrons between the atoms, as in an electride, count as an atom's unless the density has a maximum there.", "The values leave out spin–orbit coupling."], "caution": "The crystal's structure or ground state is in some doubt; see the notes after the results.", "values": {"mean_charges_e": {"Ba": 0.99, "Mg": -0.67, "Sn": -2.3}, "charges_of_unlike_sites_e": {"Ba1": 0.94, "Ba2": 1.03, "Ba3": 1.0}, "mean_basin_volumes_Å3": {"Ba": 36.5, "Mg": 47.1, "Sn": 59.2}}, "structure": {"cell": {"a": 9.116, "b": 8.986, "c": 11.547, "beta": 114.21}, "sites": [["Ba", "4e", 0.1555, 0.1564, 0.4333], ["Ba", "4e", 0.2343, 0.5338, 0.6688], ["Ba", "4e", 0.2948, 0.5166, 0.276], ["Mg", "4e", 0.4335, 0.6725, 1.021], ["Sn", "4e", 0.0743, 0.7292, 0.8884]], "relaxed_in": "r²SCAN", "starting_structure": "a calculated one from the Alexandria database"}, "ground_state": {"method": "r²SCAN", "program": "our DFT code", "energy_above_hull_meV_per_atom": 59, "magnetic_order": "none"}, "notes_on_the_results": {"notes": ["The remaining notes are on the crystal's structure and ground state.", "The crystal's relaxation moved far from the starting structure."]}, "run_times": {"this_property": ["Our DFT code, r²SCAN single point with Bader charges (20 atoms, 120 k-points): 41 s on 16 vCPUs (Intel Xeon)."]}}